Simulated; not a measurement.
{"formula": "Eu2AlH7", "space_group": "C2/c", "property": "magnetic ordering temperature, exchange couplings and magnons", "method": {"name": "r²SCAN+U (U = 5.4 eV on Eu) linear response, with a classical Monte Carlo", "program": "The DFT code and UppASD 6.0.2", "known_error": "It gave 0.5 to 2.9 times the measured one, and came within a quarter for none."}, "notes": ["The spins are turned slightly, with all the electrons free to relax, and the energy is mapped on E = −Σ J e·e over pairs of unit vectors, so a positive J favours parallel spins.", "The Curie–Weiss temperature is much rougher than an ordering temperature, and can have the wrong sign where couplings compete.", "A coupling's neighbours are the number of such pairs that an atom of its first site has, on average.", "With the same couplings, quantum spins S would have mean-field and Curie–Weiss temperatures (S + 1)/S times as large as these classical ones.", "The model leaves out the spins' dipolar energy, which matters where they order at a few kelvin.", "With a U the couplings and magnons may still be too strong. Classical spins order too low, which can hide that in the temperature.", "An element's sites are numbered as they come in the structure.", "The remaining notes are on the crystal's structure and ground state.", "r²SCAN can make the volume of a compound of divalent Eu 5% too small.", "r²SCAN puts europium's filled 4f states too high, so the real gap may be much wider than r²SCAN's.", "r²SCAN can choose the wrong magnetic order, or give one to a crystal that really has none."], "structure": {"cell": {"a": 13.266, "b": 9.534, "c": 7.785, "beta": 115.54}, "sites": [["Eu", "8f", 0.0937, 0.1733, 0.0193], ["Eu", "8f", 0.1366, 0.4292, 0.4779], ["Al", "8f", 0.1724, 0.1475, 0.6894], ["H", "8f", 0.0596, 0.4001, 0.1285], ["H", "8f", 0.072, 0.0395, 0.702], ["H", "8f", 0.0849, 0.1776, 0.4516], ["H", "8f", 0.0939, 0.2914, 0.7252], ["H", "8f", 0.2323, 0.2391, 0.3333], ["H", "8f", 0.2402, 0.0014, 0.6636], ["H", "8f", 0.2461, 0.3572, 0.0703]], "relaxed_in": "r²SCAN", "starting_structure": "a guess, made by putting other elements into another crystal's structure, and relaxing or resizing it with learned potentials"}, "values": {"curie_temperature_K": 17, "mean_field_temperature_K": 24, "curie_weiss_temperature_K": 23, "model_keeps_the_order": true, "magnon_bandwidth_meV": 3.0, "spin_wave_stiffness_meV_Å2": 5.3, "exchange_stiffness_pJ_per_m": 0.27, "mean_spins_with_what_they_induce_μB": {"Eu1": 7.0, "Eu2": 7.0}, "chief_couplings": [{"pair": "Eu2–Eu2", "distance_Å": 3.83, "neighbours": 1, "J_meV": 1.12}, {"pair": "Eu2–Eu2", "distance_Å": 4.02, "neighbours": 1, "J_meV": -0.63}, {"pair": "Eu1–Eu1", "distance_Å": 3.84, "neighbours": 1, "J_meV": 1.38}, {"pair": "Eu1–Eu1", "distance_Å": 4.07, "neighbours": 1, "J_meV": 0.94}, {"pair": "Eu1–Eu1", "distance_Å": 5.11, "neighbours": 2, "J_meV": 0.42}, {"pair": "Eu1–Eu2", "distance_Å": 3.87, "neighbours": 1, "J_meV": 1.38}, {"pair": "Eu1–Eu2", "distance_Å": 3.92, "neighbours": 1, "J_meV": 0.4}, {"pair": "Eu1–Eu2", "distance_Å": 4.12, "neighbours": 1, "J_meV": 0.77}]}, "ground_state": {"method": "r²SCAN", "program": "dft", "energy_above_hull_meV_per_atom": 0, "magnetic_order": "ferromagnetic"}, "notes_on_the_results": {"notes": ["Europium's couplings are weak, so they can be sensitive to the PAW data, to the U, and to the orbitals on which that acts, which here are orthogonalised pseudo-atomic ones.", "In this calculation it is an insulator.", "All of one atom's couplings add up to: Eu1 +7.22, Eu2 +4.52 meV. The model fades them out between 7 and 14 Å, and each sum is of the faded ones, though the chief couplings are given whole. Couplings that aren't listed change these sums markedly.", "In the model this order is stable against every small turn, so no spiral, canting or other order lies lower.", "The magnons are from linear spin-wave theory without anisotropy. Their stiffness is the geometric mean of three principal values that run from 3.6 to 7.0 meV Å².", "The response is on a k-mesh of 45 points, with a smearing of 0.05 eV."]}, "run_times": {"this_property": ["r²SCAN+U single point (40 atoms, 36 k-points, spin-polarised, light settings): 13 s on 16 vCPUs (Intel Xeon).", "r²SCAN+U single point with exchange couplings (40 atoms, 45 k-points, spin-polarised): 17 min on 8 vCPUs (Intel Xeon).", "UppASD, classical Heisenberg Monte Carlo temperature scan with the model's ground state and spin waves (8 spins and 832 couplings per cell, supercells of some thousands of spins): 1.9 min on 2 vCPUs (AMD EPYC).", "Together these used 2.3 vCPU-hours."]}}